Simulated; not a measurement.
{"material": "MgGa₂ on ZnO(10-10)", "family": "contacts to zinc oxide and gallium oxide", "design": {"semiconductor": "ZnO", "face": "(10-10)", "contact": "MgGa2"}, "name": "MgGa₂ on ZnO(10-10)", "semiconductor": "ZnO", "semiconductor_face": "(10-10)", "contact": "MgGa2", "contact_structure": "relaxed from COD 1523559", "contact_space_group": "P6_3/mmc", "spin": "none, so any magnetic order is left out", "terminating_element": null, "segregated_element": null, "method": "Periodic cells of alternating semiconductor and contact, each with two interfaces and its own orientation of the contact, which takes the strain. The learned potential PET-MAD chose each cell's endings and arrangement. Our DFT code then relaxed all but the semiconductor's middle in r²SCAN (PAW, 480 eV). A barrier joins r²SCAN's Fermi level to the bulk's HSE06 band edges through the electrostatic potential in that middle, with spin–orbit coupling in the valence edge. It and the interface energy are means of the cell's two interfaces. The interface energy is against the bulk semiconductor and the strained contact, whose strain energy is the learned potential's, at the chemical potentials given, which are in the middle of any range that is left free, and against the pure element for any added atoms. That with no reservoir has each cell at the potentials that favour it least, of those that the two crystals allow. A relaxation has settled once its forces are under 0.12 eV/Å and the next step promises under 0.03 eV, or once they are under 0.35 eV/Å and two steps have gained under 0.03 eV.", "check_against_measurements": {"summary": "This method failed its comparison with measurements on such contacts. Against published electron barriers of 28 contacts on ZnO and β-Ga₂O₃, it was 0.57 eV off (root mean square), and 0.28 eV too low on average. The difference between two contacts was 0.75 eV off, which is worse than the 0.25 eV of predicting none, as it makes barriers vary with the metal far more than measured ones do. Compounds and interface energies are unchecked. That comparison came before the search was made to favour stoichiometric faces, and a rerun of most of its cases was still worse than predicting none. The calculated gaps of ZnO and β-Ga₂O₃ are only 2.50 and 4.19 eV, against a measured 3.35 (as quoted in Allen's thesis, University of Canterbury, 2008) and 4.88 (as quoted by Mock et al., Physical Review B 96, 245205, 2017), so hole barriers are probably too low. So these values are this method's, and aren't known to be a real contact's.", "properties": {}}, "notes": ["every interface is clean and at 0 K; the search lets the outer 3 to 4 Å of each crystal mix, which for a reactive metal can take up most or all of the contact, as that may be only 11 Å thick", "the search is short and can miss the lowest arrangement, and the barriers have no image lowering or band bending", "the k-mesh is shifted to leave out the zone's centre, so states at a band's very edge aren't sampled; a negative barrier means that the Fermi level lies in the band, and its size is rough", "VASP supplied the band edges' small steps from the k-mesh to the true extrema, and the spin–orbit shift", "in choosing the cells, any more or less O than a stoichiometric face has was priced at whichever end of the semiconductor's range of chemical potentials favours it least"], "caution": "Some of these results are doubtful; see the notes after them.", "electron_barrier_eV": -0.04, "hole_barrier_eV": 2.54, "hse06_band_gap_eV": 2.5, "interface_energy_J_per_m2": -1.06, "interface_energy_with_no_reservoir_J_per_m2": -0.22, "values_are": "means over the cells", "cells_without_a_result": 0, "barrier_standard_error_eV": 0.27, "barrier_standard_error_is": "from the 0.27 eV by which such a contact's cells usually scatter", "chemical_potentials_against_the_elements_eV": {"Zn": -1.64, "O": -1.64, "Mg": -0.22, "Ga": -0.11}, "cells": [{"contact_face": "(10-11)", "contact_strains_percent": [3.9, -3.4], "area_angstrom2": 67.7, "formula": "Ga27Mg16O64Zn60", "electron_barrier_eV": -0.04, "hole_barrier_eV": 2.54, "interface_energy_J_per_m2": -1.06, "rough_electron_barriers_at_the_semiconductors_upper_and_lower_faces_from_the_field_in_its_middle_eV": [0.18, -0.26], "k_mesh": [4, 4, 1], "largest_force_eV_per_angstrom": 0.087, "relaxation_settled": true, "thickest_mixed_layer_angstrom": 1.0, "contact_atoms": 43, "contact_atoms_over_3.6_angstrom_from_the_semiconductors": 24, "structure_from_the_learned_potential": {"lattice_angstrom": [[6.478, 5.226, 0.0], [-6.478, 5.226, 0.0], [-3.904, -1.793, 33.773]], "species": ["Mg", "Mg", "Ga", "Ga", "Ga", "Ga", "Ga", "Ga", "Mg", "Mg", "Mg", "Zn", "O", "Ga", "Zn", "Mg", "O", "O", "O", "O", "O", "Zn", "Zn", "O", "O", "Zn", "Zn", "Zn", "O", "O", "O", "Zn", "Zn", "Zn", "O", "O", "O", "O", "O", "Zn", "Zn", "Zn", "Zn", "Zn", "O", "Zn", "O", "Zn", "O", "Zn", "O", "Zn", "O", "Zn", "O", "Zn", "O", "Zn", "O", "Zn", "O", "Zn", "O", "Zn", "O", "Zn", "O", "Zn", "O", "Zn", "O", "Zn", "O", "Zn", "O", "Zn", "O", "Zn", "O", "Zn", "O", "Zn", "O", "Zn", "O", "Zn", "O", "Zn", "O", "Zn", "O", "Zn", "O", "Zn", "O", "Zn", "O", "Zn", "O", "Zn", "O", "Zn", "O", "Zn", "O", "Zn", "O", "Zn", "Zn", "Zn", "Zn", "O", "O", "O", "O", "O", "Zn", "Zn", "Zn", "O", "Zn", "O", "O", "Zn", "O", "O", "Zn", "Mg", "O", "Mg", "O", "O", "Zn", "O", "Zn", "Zn", "O", "O", "Zn", "Mg", "Mg", "Ga", "Ga", "Ga", "Ga", "Ga", "Ga", "Ga", "Ga", "Mg", "Ga", "Ga", "Mg", "Ga", "Ga", "Mg", "Mg", "Ga", "Ga", "Ga", "Ga", "Mg", "Mg", "Ga", "Ga", "Ga", "Ga"], "cartesian_positions_angstrom": [[-0.077, 3.66, -14.567], [-3.203, 6.565, -14.456], [-2.8, 3.611, -13.937], [0.557, 1.046, -14.004], [1.231, 9.246, -13.128], [4.774, 6.066, -12.885], [1.351, 5.666, -12.906], [-1.313, 5.426, -12.815], [-1.394, 8.269, -12.229], [1.629, 2.892, -12.241], [3.132, 7.805, -11.476], [4.851, 5.32, -10.445], [-1.577, 8.488, -10.312], [-1.621, 5.163, -10.382], [1.624, 5.22, -10.352], [-4.866, 5.03, -10.222], [1.601, 3.176, -10.328], [-1.805, 3.266, -10.155], [1.783, 8.312, -10.07], [0.012, 0.589, -9.416], [-3.18, 5.792, -9.432], [0.02, 7.774, -9.368], [-3.205, 7.829, -9.397], [3.237, 5.783, -9.34], [-0.08, 5.743, -9.383], [-0.064, 2.573, -9.4], [3.264, 7.705, -8.905], [-0.02, 10.42, -7.505], [-0.0, 8.429, -7.515], [3.238, 3.168, -7.526], [-0.008, 3.192, -7.527], [3.238, 5.136, -7.432], [-0.004, 5.167, -7.444], [-3.225, 5.251, -7.441], [-3.227, 3.29, -7.224], [-4.879, 5.835, -6.582], [4.857, 5.822, -6.558], [1.616, 5.829, -6.562], [-1.601, 5.85, -6.55], [1.61, 2.586, -6.555], [-1.613, 7.828, -6.541], [1.558, 7.815, -6.467], [-1.552, 2.574, -6.457], [1.619, 5.219, -4.649], [1.62, 3.238, -4.708], [-1.621, 5.238, -4.65], [-1.607, 3.261, -4.646], [4.86, 5.22, -4.647], [-1.621, 8.468, -4.696], [-4.859, 5.242, -4.666], [1.609, 8.487, -4.649], [0.0, 2.62, -3.74], [0.0, 0.64, -3.74], [-3.239, 2.62, -3.74], [3.239, 5.866, -3.74], [3.239, 2.62, -3.74], [-3.239, 5.866, -3.74], [0.0, 7.846, -3.74], [0.0, 5.866, -3.74], [3.239, 5.233, -1.87], [3.239, 3.253, -1.87], [0.0, 5.233, -1.87], [0.0, 3.253, -1.87], [0.0, 0.008, -1.87], [0.0, 8.479, -1.87], [-3.239, 5.233, -1.87], [-3.239, 3.253, -1.87], [1.619, 2.62, -0.935], [-4.858, 5.866, -0.935], [-1.619, 2.62, -0.935], [4.858, 5.866, -0.935], [-1.619, 7.846, -0.935], [-1.619, 5.866, -0.935], [1.619, 7.846, -0.935], [1.619, 5.866, -0.935], [4.858, 5.233, 0.935], [-1.619, 8.479, 0.935], [1.619, 5.233, 0.935], [1.619, 3.253, 0.935], [-4.858, 5.233, 0.935], [1.619, 8.479, 0.935], [-1.619, 5.233, 0.935], [-1.619, 3.253, 0.935], [3.239, 2.62, 1.87], [-3.239, 5.866, 1.87], [0.0, 2.62, 1.87], [0.0, 0.64, 1.87], [0.0, 7.846, 1.87], [0.0, 5.866, 1.87], [-3.239, 2.62, 1.87], [3.239, 5.866, 1.87], [0.0, 0.008, 3.74], [0.0, 8.479, 3.74], [3.239, 5.233, 3.74], [3.239, 3.253, 3.74], [-3.239, 5.233, 3.74], [-3.239, 3.253, 3.74], [0.0, 5.233, 3.74], [0.0, 3.253, 3.74], [-1.624, 7.834, 4.643], [-1.616, 5.855, 4.694], [1.618, 2.63, 4.671], [-4.849, 5.875, 4.649], [1.624, 7.838, 4.658], [1.618, 5.857, 4.698], [-1.618, 2.631, 4.668], [4.848, 5.877, 4.648], [4.79, 5.226, 6.482], [-4.8, 5.221, 6.484], [-1.624, 5.22, 6.551], [1.637, 5.217, 6.557], [-1.639, 8.466, 6.525], [-1.627, 3.243, 6.558], [1.633, 3.24, 6.561], [1.638, 8.458, 6.554], [-0.006, 0.67, 7.27], [-0.015, 7.774, 7.368], [0.0, 2.643, 7.48], [-3.232, 7.813, 7.476], [0.008, 5.808, 7.525], [3.254, 7.819, 7.49], [-3.232, 5.83, 7.521], [3.235, 5.84, 7.543], [-0.024, 10.336, 8.988], [-0.057, 8.386, 9.253], [3.258, 3.239, 9.367], [-0.018, 5.239, 9.402], [-3.284, 5.219, 9.399], [-0.005, 3.266, 9.384], [3.309, 5.225, 9.425], [-3.203, 3.214, 9.41], [-5.01, 5.862, 10.118], [1.586, 7.893, 10.215], [5.021, 5.809, 10.191], [1.639, 2.606, 10.255], [-1.624, 7.86, 10.379], [1.649, 5.845, 10.398], [-1.65, 5.826, 10.364], [-1.602, 2.584, 10.406], [0.043, 0.545, 11.481], [-1.64, 5.488, 12.272], [1.662, 5.818, 12.356], [0.971, 8.494, 12.49], [2.166, 3.108, 12.774], [-1.624, 8.501, 12.865], [-1.228, 2.569, 12.985], [-4.191, 5.247, 13.459], [2.964, 7.965, 14.064], [6.258, 5.297, 14.124], [3.484, 5.195, 14.425], [-2.758, 6.951, 14.729], [0.155, 4.382, 14.227], [0.172, 7.199, 14.687], [1.839, 3.141, 15.871], [-1.209, 5.453, 16.263], [-1.088, 2.425, 15.822], [-4.249, 4.884, 16.216], [5.811, 4.663, 16.542], [2.618, 7.313, 16.511], [3.338, 4.978, 17.221], [0.185, 7.479, 17.378], [0.656, 4.556, 18.171], [-2.616, 7.498, 17.841], [0.732, 1.451, 17.717], [-2.287, 3.883, 18.057], [-0.608, 2.499, 19.65], [-3.96, 5.498, 19.326]]}, "structure_relaxed_in_r2scan": {"lattice_angstrom": [[6.478, 5.226, 0.0], [-6.478, 5.226, 0.0], [-3.957, -1.632, 33.76]], "species": ["Mg", "Mg", "Ga", "Ga", "Ga", "Ga", "Ga", "Ga", "Mg", "Mg", "Mg", "Zn", "O", "Ga", "Zn", "Mg", "O", "O", "O", "O", "O", "Zn", "Zn", "O", "O", "Zn", "Zn", "Zn", "O", "O", "O", "Zn", "Zn", "Zn", "O", "O", "O", "O", "O", "Zn", "Zn", "Zn", "Zn", "Zn", "O", "Zn", "O", "Zn", "O", "Zn", "O", "Zn", "O", "Zn", "O", "Zn", "O", "Zn", "O", "Zn", "O", "Zn", "O", "Zn", "O", "Zn", "O", "Zn", "O", "Zn", "O", "Zn", "O", "Zn", "O", "Zn", "O", "Zn", "O", "Zn", "O", "Zn", "O", "Zn", "O", "Zn", "O", "Zn", "O", "Zn", "O", "Zn", "O", "Zn", "O", "Zn", "O", "Zn", "O", "Zn", "O", "Zn", "O", "Zn", "O", "Zn", "O", "Zn", "Zn", "Zn", "Zn", "O", "O", "O", "O", "O", "Zn", "Zn", "Zn", "O", "Zn", "O", "O", "Zn", "O", "O", "Zn", "Mg", "O", "Mg", "O", "O", "Zn", "O", "Zn", "Zn", "O", "O", "Zn", "Mg", "Mg", "Ga", "Ga", "Ga", "Ga", "Ga", "Ga", "Ga", "Ga", "Mg", "Ga", "Ga", "Mg", "Ga", "Ga", "Mg", "Mg", "Ga", "Ga", "Ga", "Ga", "Mg", "Mg", "Ga", "Ga", "Ga", "Ga"], "cartesian_positions_angstrom": [[-0.068, 3.584, -14.541], [-3.309, 6.46, -14.369], [-2.765, 3.53, -13.902], [0.493, 1.005, -13.794], [1.329, 9.198, -13.21], [4.628, 6.109, -12.894], [1.438, 5.679, -12.916], [-1.308, 5.428, -12.843], [-1.342, 8.325, -12.279], [1.639, 2.932, -12.215], [3.149, 7.844, -11.435], [4.835, 5.352, -10.475], [-1.57, 8.51, -10.344], [-1.616, 5.186, -10.404], [1.622, 5.251, -10.387], [-4.868, 5.091, -10.282], [1.606, 3.199, -10.301], [-1.807, 3.291, -10.111], [1.788, 8.381, -10.063], [0.01, 0.607, -9.43], [-3.183, 5.819, -9.441], [0.028, 7.8, -9.402], [-3.186, 7.852, -9.413], [3.224, 5.82, -9.333], [-0.078, 5.771, -9.387], [-0.069, 2.592, -9.409], [3.25, 7.74, -8.89], [-0.021, 10.432, -7.538], [-0.001, 8.443, -7.517], [3.243, 3.182, -7.522], [-0.008, 3.208, -7.514], [3.237, 5.149, -7.458], [-0.002, 5.185, -7.477], [-3.225, 5.269, -7.48], [-3.23, 3.311, -7.194], [-4.879, 5.844, -6.583], [4.859, 5.833, -6.559], [1.614, 5.84, -6.558], [-1.603, 5.859, -6.551], [1.613, 2.595, -6.566], [-1.608, 7.835, -6.551], [1.552, 7.826, -6.474], [-1.551, 2.585, -6.46], [1.618, 5.221, -4.666], [1.621, 3.24, -4.7], [-1.621, 5.24, -4.669], [-1.607, 3.263, -4.634], [4.861, 5.223, -4.665], [-1.622, 8.47, -4.689], [-4.858, 5.244, -4.687], [1.607, 8.49, -4.639], [0.0, 2.62, -3.74], [0.0, 0.64, -3.74], [-3.239, 2.62, -3.74], [3.239, 5.866, -3.74], [3.239, 2.62, -3.74], [-3.239, 5.866, -3.74], [0.0, 7.846, -3.74], [0.0, 5.866, -3.74], [3.239, 5.233, -1.87], [3.239, 3.253, -1.87], [0.0, 5.233, -1.87], [0.0, 3.253, -1.87], [0.0, 0.008, -1.87], [0.0, 8.479, -1.87], [-3.239, 5.233, -1.87], [-3.239, 3.253, -1.87], [1.619, 2.62, -0.935], [-4.858, 5.866, -0.935], [-1.619, 2.62, -0.935], [4.858, 5.866, -0.935], [-1.619, 7.846, -0.935], [-1.619, 5.866, -0.935], [1.619, 7.846, -0.935], [1.619, 5.866, -0.935], [4.858, 5.233, 0.935], [-1.619, 8.479, 0.935], [1.619, 5.233, 0.935], [1.619, 3.253, 0.935], [-4.858, 5.233, 0.935], [1.619, 8.479, 0.935], [-1.619, 5.233, 0.935], [-1.619, 3.253, 0.935], [3.239, 2.62, 1.87], [-3.239, 5.866, 1.87], [0.0, 2.62, 1.87], [0.0, 0.64, 1.87], [0.0, 7.846, 1.87], [0.0, 5.866, 1.87], [-3.239, 2.62, 1.87], [3.239, 5.866, 1.87], [0.0, 0.008, 3.74], [0.0, 8.479, 3.74], [3.239, 5.233, 3.74], [3.239, 3.253, 3.74], [-3.239, 5.233, 3.74], [-3.239, 3.253, 3.74], [0.0, 5.233, 3.74], [0.0, 3.253, 3.74], [-1.625, 7.831, 4.652], [-1.616, 5.852, 4.688], [1.618, 2.627, 4.683], [-4.847, 5.872, 4.642], [1.625, 7.836, 4.671], [1.618, 5.854, 4.694], [-1.618, 2.628, 4.677], [4.847, 5.876, 4.637], [4.789, 5.223, 6.484], [-4.795, 5.22, 6.492], [-1.622, 5.212, 6.559], [1.636, 5.212, 6.568], [-1.64, 8.465, 6.516], [-1.63, 3.237, 6.55], [1.635, 3.235, 6.557], [1.639, 8.457, 6.551], [-0.004, 0.673, 7.242], [-0.017, 7.769, 7.383], [-0.003, 2.64, 7.497], [-3.227, 7.812, 7.495], [0.005, 5.806, 7.516], [3.255, 7.816, 7.514], [-3.226, 5.828, 7.521], [3.237, 5.834, 7.539], [-0.028, 10.335, 8.971], [-0.071, 8.386, 9.243], [3.267, 3.234, 9.364], [-0.018, 5.242, 9.422], [-3.281, 5.222, 9.415], [-0.011, 3.27, 9.369], [3.315, 5.216, 9.433], [-3.204, 3.223, 9.403], [-5.019, 5.869, 10.074], [1.579, 7.905, 10.226], [5.027, 5.813, 10.159], [1.631, 2.609, 10.246], [-1.622, 7.863, 10.416], [1.657, 5.845, 10.368], [-1.65, 5.825, 10.387], [-1.602, 2.59, 10.435], [0.046, 0.533, 11.461], [-1.628, 5.47, 12.303], [1.721, 5.855, 12.327], [0.973, 8.513, 12.484], [2.152, 2.987, 12.752], [-1.652, 8.483, 12.918], [-1.231, 2.528, 12.997], [-4.27, 5.325, 13.477], [2.975, 8.006, 14.053], [6.179, 5.293, 14.123], [3.388, 5.185, 14.458], [-2.736, 6.938, 14.746], [0.212, 4.35, 14.201], [0.214, 7.154, 14.671], [1.844, 3.134, 15.939], [-1.172, 5.451, 16.256], [-1.104, 2.408, 15.842], [-4.286, 4.89, 16.25], [5.818, 4.666, 16.592], [2.609, 7.345, 16.492], [3.377, 5.042, 17.316], [0.215, 7.489, 17.364], [0.671, 4.605, 18.17], [-2.554, 7.564, 17.778], [0.717, 1.462, 17.788], [-2.294, 3.895, 18.012], [-0.665, 2.569, 19.616], [-3.953, 5.548, 19.331]]}}], "notes_on_the_results": {"notes": ["in cell 1 one or more of the contact's atoms have at least four O neighbours, as in their oxide, which the mixed layer's thickness can miss; the barrier is that of this reacted interface", "at electron barriers under 0.37 eV the Fermi level is inside r²SCAN's own conduction band, whose electrons may hold the barrier up", "a negative interface energy may mean that the two crystals gain by reacting, or may come from where a free chemical potential was put in its range. The barrier is that of the arrangements found, and another search could give a different one", "the search could add or remove atoms at the chemical potentials given, as if from a reservoir, and the interface energy includes what that gained; had the two crystals been their only source, with pure elements left over, the same cells would give −0.22 J/m², or less if those elements reacted in turn"]}, "run_times": ["structure search with the learned potential PET-MAD (167 atoms): 1,195 s on 16 vCPUs (AMD EPYC).", "r²SCAN relaxation in our DFT code (167 atoms): 121 s on 16 vCPUs (Intel Xeon).", "r²SCAN single point in our DFT code (167 atoms): 1,100 s on 16 vCPUs (Intel Xeon)."]}